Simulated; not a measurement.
{"formula": "BAs", "space_group": "F-43m", "property": "relaxed structure and ground state", "method": {"name": "revPBE+D3", "program": "dft", "in_general": "The crystal is relaxed with density functional theory in a plane-wave PAW code, using revPBE+D3, with spin. That is revPBE, a GGA functional, with the D3(BJ) correction for dispersion forces. DFT starts from a learned potential's guess (PET-MAD or PET-OMat) where that lies near the starting structure, and from the starting structure too where the guess goes far. A few collinear magnetic orders are tried wherever a moment survives, and the relaxation keeps the starting symmetry unless such an order lowers it. All this is at 0 K, for perfectly ordered crystals, without zero-point energy, spin–orbit coupling or a Hubbard U."}, "structure": {"cell": {"a": 4.743}, "sites": [["B", "4a", 0, 0, 0], ["As", "4c", 0.25, 0.25, 0.25]], "relaxed_in": "revPBE+D3", "starting_structure": "a measured one from the Crystallography Open Database", "before_relaxation": {"space_group": "F-43m", "cell": {"a": 4.777}, "sites": [["B", "4a", 0, 0, 0], ["As", "4c", 0.25, 0.25, 0.25]]}}, "values": {"volume_Å3_per_atom": 13.33, "density_g_per_cm3": 5.34, "formation_energy_eV_per_atom": -0.057, "band_gap_eV": 1.18, "least_direct_gap_eV": 3.31, "magnetic_order": "none"}, "measured": ["Measured at an unlisted temperature: a = 4.777 Å (Wyckoff, Crystal Structures, volume 1, 1963; COD 9008833). The relaxed volume is 2.1% smaller."], "notes_on_the_results": {"notes": ["Relaxed BAs: space group F-43m, 2 atoms in the primitive cell, 13.33 Å³ per atom, 5.34 g/cm³", "Neighbours: B has 4 As at 2.05 Å. As has 4 B at 2.05 Å.", "Formation energy: −0.057 eV per atom, from α-rhombohedral B (space group R-3m) and grey As (space group R-3m).", "Magnetism: no moments survive from a start with parallel spins.", "Band gap (revPBE+D3): 1.18 eV, indirect, from Γ to a point near k = (0.78, 0, 0). The least direct gap is 3.31 eV, at Γ. Here k is in the reciprocal axes of the conventional cell."]}, "run_times": {"this_calculation": ["revPBE+D3 single point, 2 runs (2 atoms): 1 s (7×7×7 k-mesh, spin-polarised) and 2 s (11×11×11 k-mesh) on 4 vCPUs (Intel Xeon).", "revPBE+D3 relaxation (2 atoms, 7×7×7 k-mesh, 5 steps): 2 s on 4 vCPUs (Intel Xeon).", "revPBE+D3 single point with band energies, 2 runs (2 atoms, 7×7×7 k-mesh): 1 s (bands at 73 k-points) and 1 s (bands at 8 k-points) on 4 vCPUs (Intel Xeon).", "s-dftd3, D3 dispersion energies at several volumes (2 atoms): 2 s on 4 vCPUs (AMD EPYC).", "Together these used 36 vCPU-seconds."]}}